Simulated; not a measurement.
{"formula": "MgZn7O8", "space_group": "Cm", "property": "vacancy", "of": {"defect": "Zn vacancy", "site": ["Zn", "2a", 0.5832, 0, 0.6656], "charge": 0}, "method": {"name": "r²SCAN supercell, relaxed in a fixed cell", "program": "dft", "known_error": "In 25 pure metals the vacancy's energy was 0.3 eV from the measured one on average and up to 1.1 eV off, and five vacancies other than O's in compounds with a gap were 0.2 to 1.1 eV too low; no alloy or metallic compound was checked, and of magnetic compounds only two oxides, whose O vacancies were 0.3 and 0.9 eV too high."}, "notes": ["It is in a supercell of 64 atoms that repeats every 10.0 Å.", "In the compound the chemical potential of Zn is at most its element's, and wherever it is lower, the vacancy costs less by as much.", "Only the neutral defect was calculated, though in a crystal with a gap a charged one may cost less.", "An element's sites are numbered in the order in which the structure lists them.", "The remaining notes are on the crystal's structure and ground state.", "The gap of an oxide of Zn, Cd, In or tetravalent Sn in r²SCAN is often half the real one."], "caution": "Some of these results are doubtful; see the notes after them.", "structure": {"cell": {"a": 10.398, "b": 6.478, "c": 7.649, "beta": 132.82}, "sites": [["Mg", "2a", 0, 0, 0], ["Zn", "2a", 0.0854, 0, 0.6678], ["Zn", "2a", 0.5023, 0, 0.0019], ["Zn", "2a", 0.5832, 0, 0.6656], ["Zn", "4b", 0.2499, 0.2514, 0.4994], ["Zn", "4b", 0.3349, 0.2482, 0.167], ["O", "2a", 0.1894, 0, 0.9999], ["O", "2a", 0.2754, 0, 0.6672], ["O", "2a", 0.6926, 0, 0.0006], ["O", "2a", 0.775, 0, 0.6682], ["O", "4b", 0.0245, 0.2493, 0.166], ["O", "4b", 0.441, 0.2505, 0.5001]], "relaxed_in": "r²SCAN", "starting_structure": "an ordered model of a disordered alloy, made by putting other elements into a structure from the Materials Project or the Crystallography Open Database and relaxing it with the learned potential PET-OMat"}, "values": {"formation_energy_with_its_atom_put_in_its_element_eV": 6.22, "the_same_with_no_atom_moved_eV": 6.73, "element_as": "hcp Zn (space group P6_3/mmc)", "change_of_net_moment_muB": 2.0}, "ground_state": {"method": "r²SCAN", "program": "dft", "energy_above_hull_meV_per_atom": 12, "magnetic_order": "none"}, "notes_on_the_results": {"notes": ["Of the sites that DFT relaxed, the cheapest is Zn3.", "Relaxing moves the nearest atoms: 4 O by 0.20 Å outwards on average.", "The crystal's gap in r²SCAN is 1.54 eV, and the vacancy leaves 2.0 empty states about 0.1 eV above the valence band.", "Many real oxides, nitrides and halides trap a hole on one or two anions beside a cation's vacancy, and a functional without exact exchange tends to spread it. So such a vacancy's empty levels may lie much deeper in the gap, and nothing here shows that it is a shallow acceptor.", "A learned potential (PET-OMat) gave DFT its first guesses, and found no other low minimum by pushing the atoms around this vacancy. 12 further starting structures for DFT, on three of the sites, had a new bond between two of the vacancy's anions. Those gave no clearly lower form. Also relaxed: Zn2 from its first guess, 0.01 eV higher (its largest move is O's 0.57 Å and its shortest new contact is Mg–O at 2.34 Å); Zn1 from its first guess, 0.02 eV higher (its largest move is O's 0.20 Å); Zn5, 0.04 eV higher (its largest move is O's 0.22 Å); Zn4, 0.07 eV higher; Zn3 from a starting structure with bonded anions, 1.24 eV higher; Zn2 from a starting structure with bonded anions, 1.25 eV higher; Zn3 from a starting structure with bonded anions, 1.30 eV higher; Zn1 from a starting structure with bonded anions, 1.31 eV higher; Zn1 from a starting structure with bonded anions, 1.38 eV higher; Zn3 from a starting structure with bonded anions, 1.40 eV higher; Zn3 from a starting structure with bonded anions, 1.50 eV higher; Zn1 from a starting structure with bonded anions, 1.55 eV higher; and 3 more."]}, "run_times": {"this_property": ["The learned potential PET-OMat, relaxations of a supercell with a vacancy (63 atoms, 5 defect positions): 57 s on 16 vCPUs (AMD EPYC).", "r²SCAN relaxation in a fixed cell, 25 runs (2×2×2 k-mesh): from 17 s (64 atoms, 4 steps) to 56 s (63 atoms, spin-polarised, 4 steps) on 16 vCPUs (AMD EPYC), summing to 14 min.", "r²SCAN single point, 58 runs (63 atoms, spin-polarised): from 23 s (2×2×2 k-mesh) to 3.3 min (3×3×3 k-mesh) on 16 vCPUs (AMD EPYC), summing to 39 min.", "r²SCAN single point, 2 runs (16 atoms): 9 s (32 k-points) and 18 s (108 k-points) on 4 vCPUs (AMD EPYC).", "Together these used 14 vCPU-hours.", "Its runs, timed or not, include those on the perfect crystal, but not any shared ones behind its element's energy."]}}